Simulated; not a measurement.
{"formula": "TiNbFe2", "space_group": "P4/mmm", "property": "electric field gradients and quadrupole couplings", "method": {"name": "r²SCAN", "program": "dft", "known_error": "In our tests on 74 crystals, none a known magnet or with a U, 83 quadrupole couplings lay typically 10% from the measured ones, but small ones can be far off, and in four salts with nearly degenerate d orbitals Fe's Mössbauer splittings were mostly 1.6 to 3 times too large."}, "notes": ["The gradients are for atoms at rest. Vzz is the tensor's principal value of largest size. A coupling is the size of eQVzz/h, for the isotope's tabulated quadrupole moment Q (Stone, IAEA, INDC(NDS)-0833, 2021).", "The gradients are those of the magnetic state, whose order, uneven filling of the orbitals or slight distortion can give a site a gradient or an asymmetry that the structure's symmetry forbids. Where it makes a site's atoms differ, the largest is given. An NQR line leaves out the hyperfine field of that order, which would split it.", "The remaining notes are on the crystal's structure and ground state.", "r²SCAN puts the magnetic metals Cr, Fe and Co too low in energy beside many of their compounds, so one that has been made can seem unstable, most of all where that element is among its competing phases.", "r²SCAN can give a metal moments that are too large, or that the real one lacks, and can choose the wrong order."], "caution": "Some of these results are doubtful; see the notes after them.", "structure": {"cell": {"a": 3.038, "c": 6.088}, "sites": [["Ti", "1a", 0, 0, 0], ["Nb", "1b", 0, 0, 0.5], ["Fe", "2h", 0.5, 0.5, 0.2468]], "relaxed_in": "r²SCAN", "starting_structure": "a calculated one from the Alexandria database"}, "values": {"sites": {"Ti": {"Vzz_1e21_V_per_m2": -0.31, "asymmetry": 0.0, "isotope": "49Ti", "quadrupole_coupling_size_MHz": 1.83, "highest_NQR_line_MHz": 0.393}, "Nb": {"Vzz_1e21_V_per_m2": 0.41, "asymmetry": 0.0, "Vzz_axis": "along c", "isotope": "93Nb", "quadrupole_coupling_size_MHz": 3.17, "highest_NQR_line_MHz": 0.529}, "Fe": {"Vzz_1e21_V_per_m2": 0.09, "asymmetry": 0.0}}}, "ground_state": {"method": "r²SCAN", "program": "dft", "energy_above_hull_meV_per_atom": 94, "magnetic_order": "ferrimagnetic"}, "notes_on_the_results": {"notes": ["By Löwdin's projections, Nb's d orbitals hold 4.43 electrons, and dxy + dx²−y² − (dxz + dyz)/2 − dz² is +0.01, with z along the axis of Vzz. These counts move charge from anions to cations, so they compare only between sites with like neighbours, and to about 0.03 electron. A positive imbalance makes Vzz more positive, but uneven p orbitals, which aren't counted, often outweigh it.", "At Ti and Fe, a coarser mesh of k-points may change the gradient by up to a quarter, or by 0.04 × 10²¹ V/m² where it is small.", "The remaining notes are on the crystal's structure and ground state.", "Another structure of this formula, one built by analogy in space group Fm-3m, lies 12 meV per atom below the crystal."]}, "run_times": {"this_property": ["r²SCAN single point with electric field gradients, 2 runs (4 atoms, spin-polarised): 29 s (7,056 k-points) and 56 s (17,576 k-points) on 16 vCPUs (AMD EPYC).", "r²SCAN single point (4 atoms, 3,872 k-points, spin-polarised): 2.2 min on 4 vCPUs (Intel Xeon).", "Together these used 31 vCPU-minutes."]}}